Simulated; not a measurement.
{"what": "The passage of one Pd atom through monolayer h-BN with a 21.8° tilt boundary of pentagons and heptagons, with N–N bonds.", "series": ["Metals through monolayer h-BN with a 21.8° tilt boundary of pentagons and heptagons, with N–N bonds (the metal changes)", "Pd through openings in monolayer h-BN (the opening changes)"], "method": "Plane-wave PAW DFT in our DFT code, with a smooth cutoff about 510 eV, Gaussian smearing of 0.01 eV, a dipole correction and a search for lower electronic states at each minimum and top. Structures, and every value that names no other method, are from r²SCAN+rVV10 on Γ alone, at its own lattice constant. The values of HSE06+rVV10, rev-vdW-DF2, RPBE are single points at those structures, and not their own minima or saddles. HSE06's rVV10 has our DFT code's own fitted damping. RPBE has no dispersion. The periodic cell is neutral, with one guest, and the sheet free-standing, with no substrate, metal film or field. Energies are static, with no zero-point or thermal terms, and with collinear spin and no spin–orbit coupling.", "search": "The learned potential PET-MAD-S 1.6 proposed the structures: it dropped the atom on up to ten spots of each face (or of one, where they're alike) and put it at 16 random places in the sheet, all within 2.3 Å of the defect's middle, and relaxed 11 ways through, of which 2 had their minima relaxed in DFT. The minima and tops given here were then relaxed in r²SCAN+rVV10, with every atom free and the cell fixed, the tops by a climbing elastic band. The atom was also dropped into the widest channel in r²SCAN+rVV10 itself. The path is the lowest over all those hops, which may be joined through copies by symmetry. Hops that looked far lower than the highest weren't climbed. No path was tried on which the atom stays behind in place of one of the sheet's, so a lower route may exist.", "lab_check": "The barriers are unchecked, as we found no measured one for a metal's passage through a known opening. Against related measurements, mostly on supported sheets or bulk crystals, r²SCAN+rVV10 missed two of our marks. Taking a top under the free atom's energy plus 0.3 eV as passable, it gave 4 of 5 reported outcomes (3 of them inferred with DFT's help), but not the only one that was blocked, Au at bilayer silica. For K on graphene it gave a binding 46% (0.46 eV) stronger, and a height just over 7% lower, than those on graphite, against marks of 25% and 7%. It met our marks on 6 bond lengths in graphene's holes (1.2% off on average; 4 are EXAFS fits of N-doped carbon powders) and on adatoms' sites and magnetism (5 of 6 right, but not Co's site).", "known_errors": "The search can miss a lower path or minimum. A second one, with other random starts and twice the effort, moved 5 of 58 random cases' barriers by over 0.1 eV: one down by 0.4 eV (53%), and four up by 8 to 14%. Another learned potential led DFT to a barrier over 0.1 eV lower in 2 of 27 (by 4 to 5%), and to such a deeper minimum in 1 of 28 (by 7% of its binding). Cells about twice as large moved 10 barriers by 0.05 eV on average (1.5% of their mean, but 45% of the smallest), and their binding energies by up to 7%, though the cases that depend most on the k-mesh weren't among them. In 4 cases VASP, on the same structures, differed by up to 0.02 eV in the barrier (at most 8%) and up to 0.13 eV in the binding energy (29% of that one).", "definitions": "A minimum counts if the guest has pulled none of the sheet's atoms from its place and lies within 3.1 Å of the defect's axis, or else only where no other was found. A landing is the lowest such one that an atom dropped from that side relaxed into, which can lie within the sheet, or at which the proposed paths stopped at over 0.5 Å from the middle on that side, if the way from there has the same top. A barrier is the path's top over that landing, so it leaves out the energy to get away again afterwards. The binding energy is the free atom's and the empty sheet's, less that of the deepest minimum that counts, which needn't lie on the path. A height is over the sheet's middle plane, as that lies about the atom. The solid metal is fcc Pd.", "empty_sheet": {"cell": "B48N48", "unstrained_lattice_constant_A": 2.499, "faces_are_alike": false, "widest_straight_channel_radius_to_the_nuclei_A": 1.58, "buckling_A": 2.12, "cell_moment_muB": {"r²SCAN+rVV10": 0.0, "HSE06+rVV10": 0.0, "rev-vdW-DF2": 0.0, "RPBE": 0.0}, "highest_filled_and_lowest_empty_level_from_the_upper_vacuum_eV": {"r²SCAN+rVV10": [-5.38, -2.06], "HSE06+rVV10": [-5.95, -1.81]}, "about": "The cell holds two opposed boundaries, 9.7 Å apart, and its sides were relaxed before the guest came. The second has the other element's like bonds, and the levels can be its."}, "free_atom_moment_muB": {"r²SCAN+rVV10": 0.0, "HSE06+rVV10": 0.0, "rev-vdW-DF2": 0.0, "RPBE": 0.0}, "energies": {"barrier_from_above_eV": {"r²SCAN+rVV10": 3.11, "HSE06+rVV10": 3.94, "rev-vdW-DF2": 2.96, "RPBE": 2.75}, "barrier_from_below_eV": {"r²SCAN+rVV10": 3.1, "HSE06+rVV10": 3.93, "rev-vdW-DF2": 2.94, "RPBE": 2.76}, "binding_energy_eV": {"r²SCAN+rVV10": 1.39, "HSE06+rVV10": 1.07, "rev-vdW-DF2": 1.21, "RPBE": 0.57}, "top_over_the_free_atom_eV": {"r²SCAN+rVV10": 1.72, "HSE06+rVV10": 2.87, "rev-vdW-DF2": 1.75, "RPBE": 2.18}, "deepest_minimum_over_the_solid_metal_eV": {"r²SCAN+rVV10": 3.05}, "top_over_the_solid_metal_eV": {"r²SCAN+rVV10": 6.16}, "deepest_minimum_over_an_adatom_on_the_perfect_sheet_eV": {"r²SCAN+rVV10": -0.09, "HSE06+rVV10": -0.08, "rev-vdW-DF2": -0.1, "RPBE": -0.09}, "top_over_an_adatom_on_the_perfect_sheet_eV": {"r²SCAN+rVV10": 3.01, "HSE06+rVV10": 3.86, "rev-vdW-DF2": 2.86, "RPBE": 2.66}}, "agreement": {"barrier_from_above": "The 4 functionals span 1.19 eV (38% of r²SCAN+rVV10's value), and agree on the sign.", "binding_energy": "The 4 functionals span 0.82 eV (59% of r²SCAN+rVV10's value), and agree on the sign.", "top_over_the_free_atom": "The 4 functionals span 1.15 eV (67% of r²SCAN+rVV10's value), and agree on the sign."}, "rates": {"about": "log₁₀ of the passages a second of an atom at the upper landing, by Arrhenius's law with an assumed, and not calculated, attempt frequency of 10¹³ per second. It leaves out getting away on the far side, and the atom's leaving by easier ways.", "at_100_C": {"r²SCAN+rVV10": -29.0, "HSE06+rVV10": -40.2, "rev-vdW-DF2": -27.0, "RPBE": -24.1, "spread_in_decades": 16.1}, "at_400_C": {"r²SCAN+rVV10": -10.3, "HSE06+rVV10": -16.5, "rev-vdW-DF2": -9.2, "RPBE": -7.6, "spread_in_decades": 8.9}}, "landing_from_above": {"height_A": 2.09, "nearest_neighbours_A": {"N": [2.11], "B": [2.38]}, "guest_hirshfeld_moment_muB": 0.0, "guest_bader_charge_e": 0.06, "largest_move_of_a_sheet_atom_A": 0.08, "cell_moment_muB": {"r²SCAN+rVV10": 0.0, "HSE06+rVV10": 0.0, "rev-vdW-DF2": 0.0, "RPBE": 0.0}, "highest_filled_and_lowest_empty_level_from_the_upper_vacuum_eV": {"r²SCAN+rVV10": [-4.73, -2.57], "HSE06+rVV10": [-5.33, -2.28]}}, "landing_from_below": {"height_A": -2.05, "nearest_neighbours_A": {"N": [2.14], "B": [2.29, 2.48]}, "guest_hirshfeld_moment_muB": 0.0, "guest_bader_charge_e": 0.08, "largest_move_of_a_sheet_atom_A": 0.16, "cell_moment_muB": {"r²SCAN+rVV10": 0.0, "HSE06+rVV10": 0.0, "rev-vdW-DF2": 0.0, "RPBE": 0.0}, "highest_filled_and_lowest_empty_level_from_the_upper_vacuum_eV": {"r²SCAN+rVV10": [-4.8, -2.71], "HSE06+rVV10": [-5.44, -2.41]}}, "top_of_the_path": {"height_A": 0.21, "nearest_neighbours_A": {"N": [1.92, 1.97, 2.06], "B": [2.0, 2.21]}, "guest_hirshfeld_moment_muB": 0.0, "guest_bader_charge_e": 0.47, "sheet_bonds_opened": ["N–N from 1.43 to 2.68 Å", "B–N from 1.48 to 2.71 Å"], "largest_move_of_a_sheet_atom_A": 1.5, "cell_moment_muB": {"r²SCAN+rVV10": 0.0, "HSE06+rVV10": 0.0, "rev-vdW-DF2": 0.0, "RPBE": 0.0}, "highest_filled_and_lowest_empty_level_from_the_upper_vacuum_eV": {"r²SCAN+rVV10": [-5.36, -4.17], "HSE06+rVV10": [-6.12, -3.91]}, "energy_of_bending_the_sheet_alone_eV": 8.04}, "path": {"about": "From above to below, in r²SCAN+rVV10. Energies count from the landing from above, and the images' include the smearing's entropy.", "steps": [{"minimum_eV": 0.0, "height_A": 2.09, "nearest_neighbours_A": {"N": [2.11], "B": [2.38]}}, {"hop": "climbed", "top_eV": 3.11, "images_height_A": [2.09, 2.17, 2.09, 2.16, 2.08, 2.15, 1.55, 0.21, -2.01], "images_eV": [0.0, 0.32, 0.01, 0.18, 0.0, 0.41, 1.81, 3.11, 0.24], "images_cell_moment_muB": [0, 0, 0, 0, 0, 0, 0, 0, 0], "its_dips_relaxed": [{"minimum_eV": 0.0, "height_A": 2.09, "nearest_neighbours_A": {"N": [2.11], "B": [2.38]}}, {"minimum_eV": 0.0, "height_A": 2.09, "nearest_neighbours_A": {"N": [2.11], "B": [2.37]}}]}, {"minimum_eV": 0.24, "height_A": -2.01, "nearest_neighbours_A": {"N": [1.91, 1.91]}}, {"hop": "not climbed, as it looked far lower than the highest"}, {"minimum_eV": 0.03, "height_A": -2.21, "nearest_neighbours_A": {"N": [2.08], "B": [2.35]}}, {"hop": "not climbed, as it looked far lower than the highest"}, {"minimum_eV": 0.0, "height_A": -2.05, "nearest_neighbours_A": {"N": [2.14], "B": [2.29, 2.48]}}], "crosses_this_far_from_the_axis_A": 0.4}, "structures": {"about": "Cartesian positions in Å, from r²SCAN+rVV10, of the guest and of 24 of the sheet's atoms about its way.", "cell": [[13.253, 0.0, 0.0], [0.0, 19.338, 0.0], [0.0, 0.0, 14.0]], "empty": ["N -3.33 2.40 -0.68", "B -2.83 1.11 -0.91", "N -1.46 0.71 -0.86", "N 0.97 1.36 -0.62", "B -0.44 1.68 -0.63", "B -0.01 4.13 -0.19", "N -0.94 3.06 -0.43", "B -2.35 3.40 -0.40", "N 1.41 3.86 -0.24", "B 1.88 2.52 -0.53", "B 3.79 -1.11 -0.91", "B -2.35 -3.40 -0.40", "N 3.30 2.40 -0.68", "N -0.94 -3.06 -0.43", "N 2.93 0.00 -1.04", "B 3.79 1.11 -0.91", "N -1.46 -0.71 -0.86", "B -0.44 -1.68 -0.63", "N 0.97 -1.36 -0.62", "B 1.54 0.00 -0.78", "B 1.88 -2.52 -0.53", "N -3.33 -2.40 -0.68", "B -2.83 -1.11 -0.91", "N -3.70 0.00 -1.04"], "landing_from_above": ["Pd 1.12 0.92 1.40", "N -3.33 2.40 -0.65", "B -2.84 1.11 -0.91", "N -1.47 0.72 -0.88", "N 0.96 1.37 -0.66", "B -0.46 1.69 -0.60", "B -0.01 4.14 -0.16", "N -0.94 3.07 -0.41", "B -2.35 3.41 -0.37", "N 1.41 3.87 -0.22", "B 1.89 2.53 -0.48", "B 3.80 -1.11 -0.92", "B -2.35 -3.41 -0.44", "N 3.31 2.40 -0.66", "N -0.94 -3.07 -0.49", "N 2.94 0.00 -1.04", "B 3.80 1.11 -0.90", "N -1.46 -0.71 -0.88", "B -0.44 -1.69 -0.68", "N 0.96 -1.39 -0.68", "B 1.55 -0.02 -0.73", "B 1.88 -2.54 -0.59", "N -3.33 -2.40 -0.70", "B -2.84 -1.10 -0.92", "N -3.70 0.00 -1.04"], "landing_from_below": ["Pd 0.80 1.17 -2.75", "N -3.33 2.40 -0.63", "B -2.84 1.11 -0.85", "N -1.47 0.71 -0.80", "N 0.97 1.38 -0.63", "B -0.45 1.70 -0.68", "B -0.01 4.14 -0.18", "N -0.94 3.08 -0.44", "B -2.35 3.41 -0.38", "N 1.41 3.87 -0.24", "B 1.89 2.55 -0.55", "B 3.80 -1.11 -0.96", "B -2.35 -3.41 -0.44", "N 3.31 2.40 -0.66", "N -0.94 -3.07 -0.49", "N 2.95 0.00 -1.10", "B 3.80 1.11 -0.91", "N -1.46 -0.71 -0.84", "B -0.44 -1.69 -0.68", "N 0.97 -1.38 -0.71", "B 1.52 -0.01 -0.94", "B 1.88 -2.53 -0.61", "N -3.33 -2.40 -0.69", "B -2.84 -1.11 -0.89", "N -3.70 0.00 -0.99"], "top_of_the_path": ["Pd -0.16 0.37 -1.22", "N -3.36 2.53 -1.09", "B -2.81 1.26 -1.52", "N -1.53 1.38 -2.21", "N 0.83 2.04 -1.90", "B -0.56 2.43 -1.90", "B -0.04 4.46 -0.69", "N -1.05 3.60 -1.26", "B -2.44 3.65 -0.88", "N 1.38 4.14 -0.76", "B 1.81 2.84 -1.26", "B 3.82 -1.20 -1.01", "B -2.35 -3.51 -0.38", "N 3.23 2.44 -1.06", "N -0.91 -3.37 -0.60", "N 2.92 -0.12 -1.40", "B 3.71 1.10 -1.18", "N -1.37 -1.11 -1.23", "B -0.44 -2.12 -1.07", "N 1.03 -1.82 -1.24", "B 1.59 -0.53 -1.53", "B 1.96 -2.82 -0.75", "N -3.29 -2.43 -0.62", "B -2.76 -1.15 -1.05", "N -3.57 0.04 -1.19"]}, "run_times": ["relaxation with r²SCAN+rVV10 in our DFT code (2 atoms): 4 s on 8 vCPUs (AMD EPYC).", "starting structures, relaxed by the learned potential PET-MAD-S 1.6 (96 atoms): 104 s on 4 vCPUs (AMD EPYC).", "relaxation with r²SCAN+rVV10 in our DFT code (96 atoms): 42 s on 16 vCPUs (AMD EPYC).", "r²SCAN+rVV10 relaxations in our DFT code, with searches for lower electronic states, 15 runs (96 to 97 atoms): 32 to 260 s each on 16 vCPUs (AMD EPYC, Intel Xeon).", "a search for resting places and paths, by the learned potential PET-MAD-S 1.6 (97 atoms): 2,748 s on 8 vCPUs (AMD EPYC).", "r²SCAN+rVV10 climbing elastic band in our DFT code, with a search for lower electronic states at its top, 4 runs (97 atoms): 634 to 1,161 s each on 16 vCPUs (AMD EPYC).", "single points in our DFT code, with searches for lower electronic states, by r²SCAN+rVV10, rev-vdW-DF2, RPBE, 5 runs (1 to 97 atoms): 68 to 225 s each on 16 vCPUs (AMD EPYC).", "HSE06+rVV10 single point in our DFT code, started from r²SCAN+rVV10's, with searches for lower electronic states, 5 runs (1 to 97 atoms): 18 to 25 s each on one H200.", "single points in our DFT code, with searches for lower electronic states, by r²SCAN+rVV10 (96 atoms): 122 s on 16 vCPUs (AMD EPYC).", "r²SCAN+rVV10 relaxation of the solid metal in our DFT code (1 atoms): 19 s on 8 vCPUs (AMD EPYC)."]}